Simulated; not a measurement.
{"formula": "YVSi", "space_group": "P4/nmm", "property": "Bader charges", "method": {"name": "r²SCAN, with Bader's analysis of the density", "program": "our DFT code", "known_error": "In our tests on over 100 crystals, our DFT code's and VASP's mean charges of an element differed by 0.01 e in the median, and by about 0.3 e at most, in perchlorates, where our DFT code's match a calculation with all the electrons."}, "notes": ["A Bader charge is not an oxidation state: in a salt it's usually smaller, and in an alloy it also counts how the atoms share the space.", "Our own script averages the atoms' charges, and gives any maximum of the density on a bond between two like atoms of a non-metal or metalloid to those atoms.", "Electrons between the atoms, as in an electride, count as an atom's unless the density has a maximum there.", "The remaining notes are on the crystal's structure and ground state.", "r²SCAN can give a metal moments that are too large, or that the real one lacks, and can choose the wrong order."], "structure": {"origin_choice": 2, "cell": {"a": 3.856, "c": 7.673}, "sites": [["Y", "2c", 0.25, 0.25, 0.3472], ["V", "2a", 0.75, 0.25, 0], ["Si", "2c", 0.25, 0.25, 0.7834]], "relaxed_in": "r²SCAN", "starting_structure": "a calculated one from the Alexandria database"}, "values": {"mean_charges_e": {"Y": 1.45, "V": 0.6, "Si": -2.05}, "mean_basin_volumes_Å3": {"Y": 17.3, "V": 12.9, "Si": 26.8}}, "ground_state": {"method": "r²SCAN", "program": "our DFT code", "energy_above_hull_meV_per_atom": 42, "magnetic_order": "ferromagnetic"}, "run_times": {"this_property": ["Our DFT code, r²SCAN single point with Bader charges (6 atoms, 784 k-points, spin-polarised): 92 s on 4 vCPUs (Intel Xeon)."]}}